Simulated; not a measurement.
{"formula": "MgTi11O20", "space_group": "Cm", "property": "effective masses", "method": {"name": "r²SCAN+U without spin–orbit coupling or phonons, as the bare bands' conductivity masses, averaged over each edge's carriers at 300 K", "program": "The DFT code and BoltzTraP2 26.3.1"}, "notes": ["A carrier's mass is the harmonic mean over directions.", "The distance to the next band is the least at one k-point, among the states within 0.1 eV of the edge.", "The moments are held in their order, which a real crystal may have lost at 300 K. Another order, even of nearly the same energy, can halve or double a heavy mass.", "Values are capped at 50 mₑ. A heavier mass is only rough, and the interpolation's noise can make it far too light.", "The calculated cell is nearly 4 copies of a smaller one. That folds the bands, so the next band can be the same one, brought from another wavevector.", "These masses can depend strongly on the U, and with the same U two codes differed by a quarter in one of our tests. Real carriers in such a crystal may hop as small polarons, which are left out.", "The remaining notes are on the crystal's structure and ground state.", "r²SCAN+U can choose the wrong magnetic order, or give one to a crystal that really has none.", "A U can give moments to a compound with one d electron that really has none, as it does the metal SrVO₃, and VO₂, whose ions really pair."], "caution": "Some of these results are doubtful; see the notes after them.", "structure": {"cell": {"a": 7.582, "b": 19.996, "c": 5.304, "beta": 110.71}, "sites": [["Mg", "2a", -0.0064, 0, -0.0109], ["Ti", "2a", 0.4933, 0, 0.0038], ["Ti", "4b", 0.3029, 0.2499, 0.2266], ["Ti", "4b", 0.3251, 0.0942, 0.3398], ["Ti", "4b", 0.3325, 0.4069, 0.3457], ["Ti", "4b", 0.4681, 0.1563, 0.8864], ["Ti", "4b", 0.4669, 0.3443, 0.8829], ["O", "2a", 0.2902, 0, 0.1319], ["O", "2a", 0.7708, 0, 0.1489], ["O", "4b", 0.0137, 0.2503, 0.069], ["O", "4b", 0.0571, 0.4096, 0.2387], ["O", "4b", 0.0503, 0.0899, 0.2307], ["O", "4b", 0.2385, 0.3399, 0.9951], ["O", "4b", 0.251, 0.1605, 0.9911], ["O", "4b", 0.3733, 0.3185, 0.5096], ["O", "4b", 0.3808, 0.1845, 0.5324], ["O", "4b", 0.4189, 0.4328, 0.6901], ["O", "4b", 0.4301, 0.0656, 0.7288]], "relaxed_in": "r²SCAN+U (U = 1.4 eV on Ti)", "starting_structure": "a calculated one from the Materials Project"}, "values": {"electron_mass_mₑ": 4.8, "electron_masses_by_direction_mₑ": {"along a": 1.8, "along b": 16, "normal to the ab plane": "over 50"}, "electron_density_of_states_mass_mₑ": 6.2, "effective_density_of_conduction_states_at_300_K_per_cm3": 3.9e+20, "distance_to_the_next_conduction_band_of_its_spin_eV": 0.02, "hole_mass_mₑ": 8.4, "hole_masses_by_direction_mₑ": {"along a": 3.0, "along b": 46, "normal to the ab plane": "over 50"}, "hole_density_of_states_mass_mₑ": 10, "effective_density_of_valence_states_at_300_K_per_cm3": 8e+20, "distance_to_the_next_valence_band_of_its_spin_eV": 0.0}, "ground_state": {"method": "r²SCAN+U", "program": "dft", "energy_above_hull_meV_per_atom": 0, "magnetic_order": "antiferromagnetic"}, "notes_on_the_results": {"notes": ["Electrons: 1.81 mₑ along a, 16.0 along b and 130 normal to the ab plane, with a harmonic mean of 4.82. Their density-of-states mass, with all bands and valleys, is 6.23 mₑ. At the edge's own wavevector, the next band of its spin lies 0.13 eV higher. Among the states within 0.1 eV of the edge, that vertical distance falls to about 0.02 eV.", "Holes: 3.02 mₑ along a, 46.5 along b and 170 normal to the ab plane, with a harmonic mean of 8.38. Their density-of-states mass, with all bands and valleys, is 10.0 mₑ. At the edge's own wavevector, the next band of its spin lies 0.06 eV lower. Among the states within 0.1 eV of the edge, that vertical distance falls to zero.", "The gap of these bands, 0.74 eV, is well under HSE06's, 1.46, but HSE06 can overstate the gaps of such compounds, so either may be the nearer.", "The remaining notes are on the crystal's structure and ground state.", "An estimate puts this formula's other structure higher. It rests on a stored DFT result in the DFT code's r²SCAN+U+rVV10, shifted by a fit to the scale of the DFT code's r²SCAN+U. Only the shift depends on a structure that a learned potential relaxed."], "on_the_method": {"known_error": "We have no test on magnets or on bands as narrow as its electrons' and holes', whose masses depend strongly on the functional and the U, and whose real carriers often hop as small polarons."}}, "run_times": {"this_property": ["r²SCAN+U single point with band energies, 6 runs (64 atoms, 48 k-points, spin-polarised): from 68 s (bands at 1 k-point) to 12 min (bands at 320 k-points) on 16 vCPUs (AMD EPYC), summing to 47 min.", "BoltzTraP2, band interpolation and Boltzmann transport (64 atoms, 40 bands, 455 irreducible k-points): 8 s on 4 vCPUs (AMD EPYC).", "Together these used 12 vCPU-hours."]}}